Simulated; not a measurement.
{"formula": "Cu2HfTe3", "space_group": "C2/m", "property": "point defect", "of": {"defect": "Hf on Cu's site", "site": ["Cu", "4i", 0.0487, 0, 0.1492]}, "method": {"name": "r²SCAN supercell at one k-point, searched from several starting structures in PBEsol, corrected for its size, and set against HSE06's band edges", "program": "VASP 6.6.1, with our DFT code for the band edges and the permittivity, and pydefect 0.10.1 for the correction", "known_error": "This sort of defect wasn't checked systematically, but donors' levels deeper than 0.1 eV were 0.4 eV from measured ones on average, and anion vacancies' 0.6 eV; formation energies were 0.5 eV off for Schottky and Frenkel pairs, nearly all in halides, and a like calculation of neutral oxygen vacancies was 0.8 eV off."}, "notes": ["The remaining notes are on the crystal's structure and ground state.", "The ground state's two gaps alone don't show whether spin–orbit coupling has inverted the bands.", "r²SCAN puts Cu's and Ag's filled d levels too high, so such a compound's gap is typically 0.6 to 1.1 eV too narrow, and can close."], "caution": "Some of these results are doubtful; see the notes after them.", "structure": {"cell": {"a": 20.421, "b": 4.079, "c": 7.314, "beta": 98.89}, "sites": [["Cu", "4i", 0.0487, 0, 0.1492], ["Cu", "4i", 0.2859, 0, 0.5752], ["Hf", "4i", 0.3535, 0, 0.9469], ["Te", "4i", 0.0807, 0, 0.8226], ["Te", "4i", 0.2496, 0, 0.2176], ["Te", "4i", 0.4152, 0, 0.6389]], "relaxed_in": "r²SCAN", "starting_structure": "a measured one from the Crystallography Open Database"}, "values": {"host_band_gap_eV": 0.55, "stable_charges": [2, 1, 0], "further_charges_may_be_stable": true, "transition_levels": [{"charges": "+2/+1", "above_valence_band_eV": 0.02, "below_conduction_band_eV": 0.53}, {"charges": "+1/0", "above_valence_band_eV": null, "below_conduction_band_eV": null}], "formation_energy_with_fermi_level_at_valence_band_top_eV": {"+3": 2.51, "+2": 2.32, "+1": 2.33, "0": null}, "formation_energy_with_fermi_level_in_mid_gap_eV": 2.61, "growth_for_these_energies": {"favours_the_defect": "most", "chemical_potentials_from_elements_at_0_K_eV": {"Hf": -2.25, "Cu": 0.0}, "in_equilibrium_with": ["elemental Cu", "solid HfTe₂ from the Materials Project"]}, "opposite_growth": {"chemical_potentials_from_elements_at_0_K_eV": {"Hf": -2.85, "Cu": -0.05}, "in_equilibrium_with": ["solid CuTe from our own calculations"], "adds_to_formation_energy_eV": 0.54}, "unpaired_electrons": {"+2": 1, "+1": 2}}, "ground_state": {"method": "r²SCAN", "program": "our DFT code", "energy_above_hull_meV_per_atom": 0, "magnetic_order": "none"}, "notes_on_the_results": {"notes": ["Charges from +3 to −3 were calculated, in a supercell of 48 atoms whose images lie 11.0 Å apart. There, at one mean-value k-point, away from Γ, VASP relaxed 29 defect structures with PBEsol, and then, with r²SCAN, the best at each charge that the defect held. A relaxation stops, often at its first step in the second functional, once it is predicted to gain under 4 meV more in the first or 8 meV in the second, and that gain is counted. One that runs out of steps may have up to 50 meV left. The size correction (after Kumagai and Oba) uses a static permittivity of 11 to 22 by axis, from our DFT code's perturbation theory with r²SCAN. That functional gives this crystal a direct gap of only 0.42 eV, so the permittivity is a rough one, from a coarse k-mesh that avoids the points of high symmetry. Of two sites it is on the one that is lowest at a charge of +3, by 0.40 eV in PBEsol. Its other charges were started only there, and on another site its levels may differ.", "Aligned by the mean electrostatic potential, HSE06's valence-band top lies 0.30 eV below r²SCAN's, and its conduction-band bottom 0.03 eV above r²SCAN's, whose gap is 0.21 eV with the supercell's settings. These values leave out spin–orbit coupling, which narrows the ground state's gap by 0.10 eV. Unless it is said below, a deep level stays put while those edges move, so its depth changes by that edge's shift.", "The level (+1/0) isn't given: a further electron may well be held like the one before it, but this method can't show how deeply. It isn't known whether the defect can turn negative.", "At a charge of +2, with one unpaired electron and 84% of the atoms' spin on two Hf, it has 4 Te at 2.68 to 2.78 Å, 1 Cu at 2.90 Å and 1 Hf at 3.17 Å, where Cu had 4 Te at 2.57 to 2.68 Å, 1 Cu at 2.72 Å and 2 Hf at 3.01 Å (of which 1 Hf is now 3.55 Å away), and lies 0.4 Å off the site. At a charge of +1, with two unpaired electrons and 89% of the atoms' spin on three Hf, it has 4 Te at 2.72 to 2.82 Å, 1 Cu at 2.87 Å and 2 Hf at 3.16 Å, where Cu had 4 Te at 2.57 to 2.68 Å, 1 Cu at 2.72 Å and 2 Hf at 3.01 Å, and lies 0.3 Å off the site.", "Where Hf has a partly filled d or f shell, its levels are less sure, since r²SCAN misplaces such a shell. That near the valence-band top, and at so high a charge, (+2/+1) may not lie in the gap at all, given the error of the correction for the cell's size.", "These further numbers aren't settled. By r²SCAN's own states, at +3, +2, +1, 0, −1, −2 and −3, (+1/0) lies 0.02 eV inside the conduction band.", "These numbers aren't settled, and are only for information. With the Fermi level at the valence-band top, the formation energy came out at 2.82 eV or less at a charge of 0. A bound isn't a run's energy, but that of the next charge with a weakly bound carrier added.", "With the Fermi level at the valence-band top, the formation energy is 3.75 eV at a charge of −1, 4.97 eV at −2 and 6.41 eV at −3. By these runs those charges are never stable, and in a larger cell the defect may not keep them.", "At a charge of +3, where it isn't stable, the last carriers may be the band's own, which only so small a cell holds near the defect. The level (+2/+1) lies inside r²SCAN's own valence band, and would leave the gap if it moved with that edge to HSE06's. Each charge's spin was chosen at a k-point that splits degenerate levels, and in PBEsol unless another came close there, so a higher one may be the true one. Only the nearest neighbours are listed, so longer bonds may be left out."]}, "run_times": {"this_property": ["Our DFT code, r²SCAN single point (12 atoms, 36 k-points): 8 s on 4 vCPUs (AMD EPYC 9R45).", "Our DFT code, HSE06 single point with band energies, 3 runs (12 atoms, 64 k-points): from 3.5 min (bands at 3 k-points) to 6.2 min (bands at 10 k-points) on 16 vCPUs (AMD EPYC), summing to 15 min.", "Our DFT code, HSE06 single point (12 atoms, 64 k-points): 3.0 min on 16 vCPUs (AMD EPYC).", "Our DFT code, r²SCAN single point with band energies (12 atoms, 80 k-points, bands at 4 k-points): 13 s on 4 vCPUs (Intel Xeon 6975P-C).", "Our DFT code, r²SCAN DFPT permittivity and Born charges with their ground state (12 atoms, 36 k-points): 3.2 min on 16 vCPUs (AMD EPYC).", "Our DFT code, r²SCAN DFPT Γ-point phonons with their ground state (12 atoms, 36 k-points): 29 min on 16 vCPUs (Intel Xeon).", "pydefect, finite-size charge corrections, 43 runs: 2 to 4 s each on 4 vCPUs (AMD EPYC), summing to 1.8 min.", "Its runs, timed or not, include those on the perfect crystal, and any on an element, but not those behind its hull of competing phases."]}}